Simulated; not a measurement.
{"property": "XPS core-level shifts at a defect", "host": "rhombohedral LaAlO₃", "formula": "LaAlO3", "space_group": "R-3c", "defect": "Sn on a site of Al", "symbol": "Sn_Al(-1)", "charge": -1, "series": ["Core-level shifts of Sn in rhombohedral LaAlO₃", "Core-level shifts of the host's atoms around a guest on a site of Al in rhombohedral LaAlO₃"], "method": "Every value is calculated by DFT, and not measured, in the plane-wave PAW program VASP 6.6.1. The cell has 160 sites, on a lattice from r²SCAN in our DFT code, with one mean-value k-point, a cutoff of 410 eV and the PAW files Al_GW, La, O and Sn_d. The start is the lowest state of this charge in an earlier search of many sites, shapes and spins, in r²SCAN and HSE06. Its relaxation is in the meta-GGA r²SCAN, as a closed shell. That state's bonds, charges and core levels are used to choose at most three atoms, within 5.5 Å of the defect. On that structure, r²SCAN, the screened hybrid HSE06 and the GGA PBEsol give each one's binding energy as the difference of two total energies (ΔSCF), without and with a whole core hole. Its electron leaves the cell, the valence electrons relax, and the atoms and the other core electrons are held. The hole has no spin, and there is no spin–orbit coupling. Such an energy holds a constant of the PAW file, so only its shift is given, from a reference in the same supercell. Our own code aligns each cell with the perfect one by its far atoms' core levels, and takes out the potential of a charged defect's images, as Kumagai and Oba's point charges (Phys. Rev. B 89, 195205) in the crystal's calculated static permittivity. Bader charges are from critic2, with the smooth valence density summed in the whole density's basins, so they can differ from all-electron ones. The warm-ups start from neutral atoms' density, which in a charged cell draws a harmless warning from VASP's mixer (BRMIX).", "definitions": "A positive shift is to a higher binding energy. It's that between two peaks of one sample, with one Fermi level, in the limit of few defects. A defect that moves the Fermi level also moves all the peaks together, which isn't counted. A charged defect's own potential is counted, with no screening by free carriers or by a nearby defect of the other sign. The initial-state part is from the Kohn–Sham core level in the ground state, and the screening part is the rest, which is negative where the electrons screen the hole better than at the reference. The final state is the one that an SCF with a closed shell reached, and there are no satellites, widths or intensities. Few atoms lie beside a dilute defect, so a shift doesn't show that its peak could be seen. A small v is a vacancy.", "lab_check": "This method missed its lab check, whose mark was a mean miss of 25%. On 36 shifts of a host's atom with one or two known bonds changed, r²SCAN's mean miss was 0.63 eV, or 56% of the measured shifts' mean size (59% in HSE06 and 52% in PBEsol). Of the 34 that were measured at 0.3 eV or more, it gave 33 the right sign and 1 almost no shift, but it gave the smaller shift of Si–H in silicon the wrong sign. All are lines of O, C, Si, Ge or As, so no metal's line was checked, and none was measured at a lone defect in a bulk crystal. They are of the same bond at a surface, at an interface or in a film, where its strain, screening and charge differ. Our shift was too large in 13 of the 14 where our defect was charged (mostly O–H), and too small in 15 of the 22 where it was neutral. On 6 shifts between two forms of a guest, mostly in heavily doped or implanted samples, r²SCAN's mean miss was 2.55 eV (89%), with every sign right. Most of that miss is from two shifts in SiO₂ between forms of opposite charge, which it made about 2.5 times too large.", "known_error": "In our tests in r²SCAN, a cell about twice as large moved 35 shifts at 16 charged defects by a mean 0.02 eV (1.5% of their mean size) and at most 0.08, and 12 shifts at 6 neutral ones by a mean 0.04 eV (6%) and at most 0.15, at a deep defect in silicon. A cutoff of 600 eV with harder PAW files for the light elements moved 20 shifts by a mean 0.01 eV (0.7%). Like atoms' core levels in the perfect cells differ by up to 0.04 eV, and mostly by under 0.01, so a shift of under 0.1 eV means little. Searching 47 defects again, with three times the random moves, found a state that was over 0.1 eV lower at 5 of their 154 stable charges (3%), all in oxides.", "notes": ["In our tests on a few gas molecules, the frozen core of this PAW file for Al put two Al 2p shifts a mean 0.15 eV (12%) off all-electron ΔSCF's in PySCF."], "lines": [{"line": "Sn 3d", "atom": "Sn1", "which": "the defect's own Sn", "neighbours_in_r²SCAN": "6 O at 2.11 to 2.20 Å", "Bader_charge_in_r²SCAN_e": 1.62, "against": "the line of Sn_Al(+1) in the same crystal", "shift_eV": {"r²SCAN": -1.7, "HSE06": -1.78, "PBEsol": -1.64}, "agreement_between_methods": "The three methods agree on the sign. They span 0.14 eV, or 8% of their mean size.", "parts_in_r²SCAN_eV": {"initial_state": -1.11, "screening": -0.59}, "alignment_and_images_included_in_r²SCAN_eV": -0.25, "reference_sites_in_r²SCAN": [{"neighbours": "6 O at 2.00 Å", "Bader_charge_e": 2.56}]}, {"line": "O 1s", "atom": "O5", "which": "the O whose bonds the defect changes most, or one of several such, which is on or near a site of its own, 2.2 Å from the nearest part of the defect", "neighbours_in_r²SCAN": "1 Al at 1.80 Å, 1 Sn at 2.18 Å and 3 La at 2.28 to 3.23 Å", "Bader_charge_in_r²SCAN_e": -1.44, "against": "the line of O in the perfect crystal", "shift_eV": {"r²SCAN": -1.06, "HSE06": -1.14, "PBEsol": -1.0}, "agreement_between_methods": "The three methods agree on the sign. They span 0.14 eV, or 13% of their mean size.", "parts_in_r²SCAN_eV": {"initial_state": -0.72, "screening": -0.34}, "alignment_and_images_included_in_r²SCAN_eV": -0.02, "reference_sites_in_r²SCAN": [{"neighbours": "2 Al at 1.90 Å and 4 La at 2.52 to 2.85 Å", "Bader_charge_e": -1.55}]}, {"line": "Al 2p", "atom": "Al17", "which": "of the Al at and around the defect, the one with the largest initial-state shift, which is on or near a site of its own, 3.7 Å from the nearest part of the defect", "neighbours_in_r²SCAN": "6 O at 1.79 to 1.94 Å", "Bader_charge_in_r²SCAN_e": 2.51, "against": "the line of Al in the perfect crystal", "shift_eV": {"r²SCAN": -0.4, "HSE06": -0.43, "PBEsol": -0.37}, "agreement_between_methods": "The three methods agree on the sign. They span 0.06 eV, or 15% of their mean size.", "parts_in_r²SCAN_eV": {"initial_state": -0.37, "screening": -0.03}, "alignment_and_images_included_in_r²SCAN_eV": -0.02, "reference_sites_in_r²SCAN": [{"neighbours": "6 O at 1.90 Å", "Bader_charge_e": 2.52}]}], "structure_in_r²SCAN": {"shape": "One Sn lies 0.31 Å from a 6-fold site of Al, with 6 O at 2.11 to 2.20 Å.", "largest_force_eV_per_Å": 0.03, "triplet_above_the_closed_shell_at_this_structure_and_k_point_eV": 1.64, "nearest_and_most_shifted_atoms": {"columns": "atom, x, y and z (Å from the defect's middle), Bader charge (e), and initial-state shift (eV; Al 2p, La 3d, O 1s and Sn 3d) from its own site in the perfect crystal, or for one of the defect's own atoms from its reference", "rows": ["Sn1 0.000 0.000 0.000 +1.62 -1.11", "O2 1.130 -0.978 1.492 -1.46 -0.01", "O3 -1.496 1.235 -0.842 -1.46 -0.04", "O4 1.532 1.444 -0.550 -1.45 -0.69", "O5 -0.718 -1.945 -0.686 -1.44 -0.72", "O6 -1.659 -0.551 1.323 -1.47 -0.26", "O7 -0.043 1.578 1.530 -1.47 -0.29", "La8 -0.156 0.115 -3.103 +2.01 -0.46", "La9 2.598 -1.501 -0.836 +2.02 -0.42", "La10 -0.077 3.260 -0.839 +2.14 -0.34", "La11 -0.176 -3.088 1.349 +2.14 -0.40", "La12 -2.944 -1.470 -0.833 +2.12 -0.57", "La13 2.605 1.681 1.440 +2.12 -0.61", "La14 -0.144 0.086 3.501 +2.15 -0.19", "La15 -2.801 1.638 1.337 +2.15 -0.22", "Al16 -0.202 -3.124 -1.940 +2.51 -0.35", "Al17 2.625 1.746 -1.938 +2.51 -0.37", "O18 2.689 3.476 -1.084 -1.53 -0.45", "O19 -1.443 -4.211 -0.938 -1.53 -0.45"]}, "references": {"Sn_Al(+1)": "One Sn lies on a 6-fold site of Al, with 6 O at 2.00 Å."}, "primitive_cell_Å": ["-2.6844 1.5498 4.3704", "-2.6844 -1.5498 -4.3704", "0.0000 -3.0997 4.3704"], "supercell_matrix": [[-1, 1, -1], [-1, 1, 3], [3, 1, -1]], "nearest_image_Å": 13.1}, "run_times": ["r²SCAN relaxation in VASP, with core levels and a triplet's single point, 2 runs (160 atoms): 2,235 to 3,149 s each on 16 vCPUs (AMD EPYC, Intel Xeon).", "r²SCAN relaxation of the perfect cell in VASP, with core levels (160 atoms): 335 s on 16 vCPUs (Intel Xeon).", "r²SCAN single point in VASP, and its Bader charges in critic2, 3 runs (160 atoms): 338 to 562 s each on 16 vCPUs (AMD EPYC, Intel Xeon).", "r²SCAN single points without a core hole and with each, in VASP, from a semilocal warm-up, 4 runs (160 atoms): 584 to 2,331 s each on 16 vCPUs (AMD EPYC, Intel Xeon).", "HSE06 single point without a core hole, in VASP, from a semilocal warm-up, 3 runs (160 atoms): 1,939 to 2,370 s each on 16 vCPUs (AMD EPYC).", "HSE06 single point with a core hole, in VASP, from a semilocal warm-up, 6 runs (160 atoms): 1,308 to 3,049 s each on 16 vCPUs (AMD EPYC, Intel Xeon).", "PBEsol single points without a core hole and with each, in VASP, from a semilocal warm-up, 4 runs (160 atoms): 279 to 964 s each on 16 vCPUs (AMD EPYC, Intel Xeon).", "PBEsol single point without a core hole, in VASP, from a semilocal warm-up (160 atoms): 353 s on 16 vCPUs (AMD EPYC)."]}